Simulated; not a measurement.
{"formula": "BaIn2GaSn", "space_group": "Imm2", "property": "Bader charges", "method": {"name": "r²SCAN, with Bader's analysis of the density", "program": "our DFT code", "known_error": "In our tests on over 100 crystals, our DFT code's and VASP's mean charges of an element differed by 0.01 e in the median, and by about 0.3 e at most, in perchlorates, where our DFT code's match a calculation with all the electrons."}, "notes": ["Sites are numbered by element in the order of the structure's list, and are given only where an element's atoms differ by 0.05 e or more.", "A Bader charge is not an oxidation state: in a salt it's usually smaller, and in an alloy it also counts how the atoms share the space.", "Our own script averages the atoms' charges, and gives any maximum of the density on a bond between two like atoms of a non-metal or metalloid to those atoms.", "Electrons between the atoms, as in an electride, count as an atom's unless the density has a maximum there.", "The values leave out spin–orbit coupling.", "The remaining notes are on the crystal's structure and ground state.", "r²SCAN puts grey tin, the reference for Sn, about 0.1 eV per atom too far below white tin, the metal (against the real difference in Mehl et al., arXiv:2010.07168). So a metal's formation energy can be about 0.1 eV too high for each Sn atom, as our fit to measured intermetallics also finds, with a wide scatter. That changes its energy above the hull only where elemental Sn is a competing phase."], "structure": {"cell": {"a": 5.239, "b": 4.924, "c": 11.331}, "sites": [["Ba", "2a", 0, 0, 0], ["In", "2a", 0, 0, 0.3608], ["In", "2b", 0, 0.5, 0.7514], ["Ga", "2b", 0, 0.5, 0.2357], ["Sn", "2a", 0, 0, 0.6137]], "relaxed_in": "r²SCAN", "starting_structure": "a calculated one from the Alexandria database"}, "values": {"mean_charges_e": {"Ba": 1.3, "In": -0.21, "Ga": -0.31, "Sn": -0.57}, "charges_of_unlike_sites_e": {"In1": -0.26, "In2": -0.15}, "mean_basin_volumes_Å3": {"Ba": 29.9, "In": 28.7, "Ga": 25.6, "Sn": 33.3}}, "ground_state": {"method": "r²SCAN", "program": "our DFT code", "energy_above_hull_meV_per_atom": 35, "magnetic_order": "none"}, "run_times": {"this_property": ["Our DFT code, r²SCAN single point with Bader charges (5 atoms, 600 k-points): 29 s on 4 vCPUs (AMD EPYC)."]}}